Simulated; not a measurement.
{"formula": "BaFe2CmO5", "space_group": "P4/mmm", "property": "orbital make-up of the electronic states", "method": {"name": "r²SCAN+U (U = 2.5 eV on Fe), with Löwdin's projections of the states", "program": "our DFT code", "known_error": "In our tests on eleven compounds of Cr to Ni, VASP's U, which acts on other orbitals than our DFT code's, gave the d states 1 to 9 points more of the valence edge, in one made the lowest empty state another band's, and moved the d states' centre up by up to 0.4 eV and the anion's p down by up to 0.6 in the five where those were compared, while another choice of orbitals often changes a share by 10 to 60% of itself."}, "notes": ["Our DFT code projects the states on free atoms' orbitals, made orthogonal by Löwdin's method, and our own script averages over energy, so counts and shares are approximate.", "A shell's centre is the mean energy of the middle 80% of its filled states, over all its element's atoms, and its marks are the means around their 10% and 90% points. Its count includes its share of the bonds, so a formally empty shell has one too.", "What a shell has below the lowest energy that is counted, as in the 2s bands of N, O and F, is left out, so its count can be short.", "Energies are from the valence-band top, and states are counted down to −12 eV, or −17 for Ba 5p. A shell may have gaps between its marks, so its centre is a mean and needn't be a level. Weight in a distant band can pull a mark far out, and the centre too.", "The U lowers the filled states of the shell that it acts on and raises the empty ones, so these figures depend on its size.", "In reality the 5f states of Cm are much changed by spin–orbit coupling and by correlation, which are left out, so their figures are only a rough guide.", "The shares of the highest filled and the lowest empty state are means over any states that are degenerate with them. Those within 0.3 eV can differ, since a flatter band nearby can outweigh that state.", "The rest of the states lies in shells that aren't named, such as most elements' outer s, or in no orbital, as between the atoms. Most metals' empty p shells aren't projected on, so their neighbours' counts and shares take in part of that weight.", "The empty d shell of Ba is projected on for the shares, and not for the counts.", "The d shells of Ba and Cm are wide enough to take in part of the neighbours' states, so their weight in the filled states can be too high.", "These states are calculated without spin–orbit coupling, which would split Ba 5p.", "The remaining notes are on the crystal's structure and ground state.", "Nearly all the compounds of Cm from which the hull is built are copies of like elements' compounds, so a missing competing phase is likelier than usual.", "In our tests on oxides, the gap in r²SCAN with a U missed measured ones by 0.5 eV on average, and was about as often too wide as too narrow.", "r²SCAN+U can choose the wrong magnetic order, or give one to a crystal that really has none."], "caution": "The crystal's structure or ground state is in some doubt; see the notes after the results.", "structure": {"cell": {"a": 3.969, "c": 7.553}, "sites": [["Ba", "1a", 0, 0, 0], ["Fe", "2h", 0.5, 0.5, 0.2664], ["Cm", "1b", 0, 0, 0.5], ["O", "1c", 0.5, 0.5, 0], ["O", "4i", 0, 0.5, 0.303]], "relaxed_in": "r²SCAN+U (U = 2.5 eV on Fe)", "starting_structure": "a calculated one, made by putting other elements into a structure from the Materials Project or the Crystallography Open Database, with its cell estimated from like compounds, by learned potentials and a fit to DFT's volumes"}, "values": {"filled_shells": {"Ba 5p": {"electrons_per_atom": 5.9, "centre_eV": -12.81, "lower_mark_eV": -13.1, "upper_mark_eV": -11.8}, "Fe 3d": {"electrons_per_atom": 5.9, "centre_eV": -6.16, "lower_mark_eV": -7.6, "upper_mark_eV": -2.3}, "Cm 6d": {"electrons_per_atom": 1.3, "centre_eV": -4.71, "lower_mark_eV": -7.0, "upper_mark_eV": -2.0}, "Cm 5f": {"electrons_per_atom": 7.1, "centre_eV": -2.37, "lower_mark_eV": -3.7, "upper_mark_eV": -1.7}, "O 2p": {"electrons_per_atom": 5.1, "centre_eV": -4.15, "lower_mark_eV": -6.7, "upper_mark_eV": -2.3}}, "shares_within_0.3_eV_of_the_valence_band_top_percent": {"Fe 3d": 50, "O 2p": 28, "Cm 6d": 7, "Cm 5f": 4, "the rest": 10}, "shares_within_0.3_eV_of_the_conduction_band_bottom_percent": {"Fe 3d": 74, "O 2p": 19, "Cm 5f": 1, "Cm 6d": 1, "the rest": 5}, "shares_of_the_highest_filled_state_percent": {"Fe 3d": 51, "O 2p": 32, "Cm 6d": 8, "Cm 5f": 2, "the rest": 7}, "shares_of_the_lowest_empty_state_percent": {"Fe 3d": 75, "O 2p": 17, "Cm 5f": 2, "the rest": 6}}, "ground_state": {"method": "r²SCAN+U", "program": "our DFT code", "energy_above_hull_meV_per_atom": 17, "magnetic_order": "antiferromagnetic"}, "notes_on_the_results": {"notes": ["The highest energy at which Ba 5p holds most of the states is −12.48 eV, and the next band begins 4.35 eV above that.", "The remaining notes are on the crystal's structure and ground state.", "The crystal lies 17 meV per atom above another structure of this formula, one built by analogy with a form of BaNdFe₂O₅, in space group Pmma.", "The lowest calculated mixture of competing phases rests on the fitted energy of Fe, with which that metal's compounds are usually off by 0.1 eV for each of its atoms, and seldom by over 0.3. Alloys and other metal-rich compounds of Fe are left out in r²SCAN+U, and one of them might lower the mixture."]}, "run_times": {"this_property": ["Our DFT code, r²SCAN+U single point with density of states, 2 runs (18 atoms, 6×6×6 k-mesh, 11×11×11 k-mesh for the density of states, spin-polarised): 3.2 min each on 16 vCPUs (Intel Xeon).", "Of these, the runs added for the analysis of the shells (methods run: r²SCAN+U) used 51 vCPU-minutes.", "Of these, the runs added for the analysis of the band edges (methods run: r²SCAN+U) used 51 vCPU-minutes.", "A calculation may also rest on runs that weren't added for it."]}}